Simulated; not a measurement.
{"formula": "CuHg2BS4", "space_group": "I-4", "property": "surface energy and band edges", "of": {"face": "(0 0 1)", "terminations": ["CuHg, with 2 S at 1.39 Å beneath it as cut", "2 S, with HgB at 1.16 Å beneath it as cut"]}, "method": {"name": "r²SCAN on a slab", "program": "dft"}, "notes": ["The cut breaks 6.6 Cu–S (2.29 Å) and 6.6 Hg–S (2.55 Å) bonds per nm², for the two new faces together.", "The slab's two sides differ, so its energy and stress are their means, and any pair of numbers is in the order of the terminations.", "The slab is bare and stoichiometric. A learned potential (PET-OMat) chose its cut.", "The values leave out spin–orbit coupling.", "The remaining notes are on the crystal's structure and ground state.", "r²SCAN puts Cu's and Ag's filled d levels too high, so such a compound's gap is typically 0.6 to 1.1 eV too narrow, and can close."], "caution": "Some of these results are doubtful; see the notes after them.", "values": {"mean_surface_energy_J_per_m2": null, "ionisation_energy_eV": null, "electron_affinity_eV": null}, "structure": {"cell": {"a": 5.493, "c": 10.195}, "sites": [["Cu", "2a", 0, 0, 0], ["Hg", "2b", 0, 0, 0.5], ["Hg", "2c", 0, 0.5, 0.25], ["B", "2d", 0, 0.5, 0.75], ["S", "8g", 0.1786, 0.2794, 0.8638]], "relaxed_in": "r²SCAN", "starting_structure": "a calculated one from the Alexandria database", "slab": {"atoms": 64, "thickness_A": 20.4, "surface_cell": {"a": 7.77, "b": 7.77, "gamma": 90.0}}}, "ground_state": {"method": "r²SCAN", "program": "dft", "energy_above_hull_meV_per_atom": 34, "magnetic_order": "none"}, "notes_on_the_results": {"notes": ["As cut, the slab seems to have an electric field inside, from a polar cut or from charge that passes between its sides, and it wasn't relaxed. Another termination of this face needn't have one. Such a field tilts a slab's levels, and makes its energy depend on its thickness. So its figures are unreliable, and none is given as a value."], "on_the_method": {"known_error": "None applies, since it gives no value."}}, "run_times": {"this_property": ["The learned potential PET-OMat, first guess at the structure, which DFT may not use (8 atoms): 8 s on 4 vCPUs (Intel Xeon).", "The learned potential PET-OMat, screening and relaxations of candidate slabs, 4 runs (at most 128 atoms): from 83 s (1 face) to 6.0 min (14 faces) on 16 vCPUs, summing to 11 min.", "r²SCAN relaxation in a fixed cell (32 atoms, 15 k-points, cell with vacuum, 8 steps): 94 s on 16 vCPUs (Intel Xeon).", "r²SCAN single point, 4 runs: from 17 s (8 atoms, 225 k-points) to 2.5 min (32 atoms, 18 k-points, cell with vacuum) on 4 vCPUs (Intel Xeon), summing to 3.8 min.", "r²SCAN relaxation in a fixed cell, 3 runs (cell with vacuum): from 78 s (48 atoms, 10 k-points, 6 steps) to 2.6 min (72 atoms, 10 k-points, 6 steps) on 16 vCPUs (Intel Xeon), summing to 6.2 min.", "r²SCAN single point, 18 runs: from 21 s (16 atoms, 108 k-points) to 12 min (144 atoms, 20 k-points, cell with vacuum) on 16 vCPUs (Intel Xeon), summing to 42 min.", "r²SCAN single point, 3 runs: from 32 s (8 atoms, 252 k-points) to 64 s (32 atoms, 6 k-points, cell with vacuum) on 4 vCPUs (Intel Xeon), summing to 2.5 min.", "r²SCAN single point with band energies, 2 runs (cell with vacuum): 1.8 min (48 atoms, 18 k-points, bands at 18 k-points) and 4.6 min (72 atoms, 12 k-points, bands at 22 k-points) on 16 vCPUs (Intel Xeon).", "r²SCAN single point with band energies, 2 runs (8 atoms, bands at 1 k-point): 14 s (5×5×5 k-mesh) and 15 s (128 k-points) on 4 vCPUs (Intel Xeon).", "HSE06 single point with band energies (8 atoms, 5×5×5 k-mesh, bands at 2 k-points): 38 s on 16 vCPUs (AMD EPYC).", "HSE06 single point, 2 runs (6 k-points, cell with vacuum): 2.7 min (32 atoms) and 6.8 min (48 atoms) on 16 vCPUs (Intel Xeon).", "Together these used 21 vCPU-hours.", "These runs were for 6 cuts of its faces together."]}}